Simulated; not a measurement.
{"formula": "YMnInBr6", "space_group": "P-31c", "property": "effective masses", "method": {"name": "r²SCAN+U+rVV10 without spin–orbit coupling or phonons, as the bare bands' conductivity masses, averaged over each edge's carriers at 300 K", "program": "The DFT code and BoltzTraP2 26.3.1", "known_error": "We have no test on magnets, whose masses depend strongly on the functional and the U."}, "notes": ["A carrier's mass is the harmonic mean over directions.", "The distance to the next band is the least at one k-point, among the states within 0.1 eV of the edge.", "Spin–orbit coupling on its heavy atoms can change the masses markedly.", "The moments are held in their order, which a real crystal may have lost at 300 K. Another order, even of nearly the same energy, can halve or double a heavy mass.", "These masses can depend strongly on the U, and with the same U two codes differed by a quarter in one of our tests. Real carriers in such a crystal may hop as small polarons, which are left out.", "Coordinates of k are in the reciprocal axes of the conventional cell.", "The remaining notes are on the crystal's structure and ground state.", "In our tests on five chlorides and bromides, the gap in r²SCAN with a U was up to 1.5 eV too narrow.", "r²SCAN+U+rVV10 can choose the wrong magnetic order, or give one to a crystal that really has none."], "caution": "Some of these results are doubtful; see the notes after them.", "structure": {"cell": {"a": 7.09, "c": 13.833}, "sites": [["Y", "2c", "1/3", "2/3", 0.25], ["Mn", "2d", "2/3", "1/3", 0.25], ["In", "2b", 0, 0, 0], ["Br", "12i", 0.0103, 0.3768, 0.635]], "relaxed_in": "r²SCAN+U+rVV10 (U = 1.7 eV on Mn)", "starting_structure": "a calculated one from the Alexandria database"}, "values": {"electron_mass_mₑ": 2.4, "electron_masses_by_direction_mₑ": {"in the ab plane": 2.1, "along c": 3.5}, "electron_density_of_states_mass_mₑ": 5.1, "effective_density_of_conduction_states_at_300_K_per_cm3": 2.9e+20, "conduction_bottom_at": "Γ", "distance_to_the_next_conduction_band_of_its_spin_eV": 0.0, "hole_mass_mₑ": 1.0, "hole_masses_by_direction_mₑ": {"in the ab plane": 1.4, "along c": 0.65}, "hole_density_of_states_mass_mₑ": 1.1, "effective_density_of_valence_states_at_300_K_per_cm3": 3e+19, "valence_top_at": "Γ", "distance_to_the_next_valence_band_of_its_spin_eV": 0.47}, "ground_state": {"method": "r²SCAN+U+rVV10", "program": "dft", "energy_above_hull_meV_per_atom": 34, "magnetic_order": "antiferromagnetic", "kind_of_order_is_decided_in_this_method": false}, "notes_on_the_results": {"notes": ["HSE06 puts the conduction bottom near k = (0.67, −0.33, 0.03), so the electrons' masses may differ from these.", "The remaining notes are on the crystal's structure and ground state.", "The magnetic order is undecided, since the lowest states are too close to rank with confidence. The spins lie 7.1 Å or more apart and hardly couple, so they would be paramagnetic at all but the lowest temperatures.", "The gap depends on the order: in r²SCAN+U+rVV10 and on the same k-points, another state, with a net moment of 5.0 μB per formula unit, has a gap that is 0.15 eV narrower."]}, "run_times": {"this_property": ["r²SCAN+U+rVV10 single point with band energies, 6 runs (18 atoms, 75 k-points, spin-polarised): from 22 s (bands at 17 k-points) to 3.6 min (bands at 320 k-points) on 16 vCPUs, summing to 12 min.", "BoltzTraP2, band interpolation and Boltzmann transport (18 atoms, 16 bands, 353 irreducible k-points): 15 s on 4 vCPUs (AMD EPYC).", "Together these used 3.1 vCPU-hours."]}}